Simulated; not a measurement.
{"title": "Dissociative adsorption, on bare Rh(111): CCTBA dissociates at its Co–C bond", "sort": "dissociative adsorption", "process": "Steps of this sort occur in chemical vapour and atomic layer deposition. These molecules and this surface are one of many combinations that were calculated for comparison, and need not be a working process.", "equation": "CCTBA → CO* + C₁₁H₁₀Co₂O₅*", "notation": "A star marks what is bound to the surface.", "surface": "bare Rh(111)", "molecules": ["CCTBA, dicobalt hexacarbonyl tert-butylacetylene"], "series": [{"series": "on several surfaces: CCTBA dissociates at its Co–C bond", "what_changes": "the surface", "here": "bare Rh(111)"}], "method": {"slab": "The slab was cut from the bulk crystal, with 4 atomic layers. The lowest 2 are held at the bulk's places. The cell has r²SCAN+rVV10's own lattice constants. For this record DFT relaxed all but the 32 held atoms of the slab's 64 (Rh₆₄), in a periodic cell of 10.71 by 10.71 Å at 120° (0.99 nm²) that is 27.5 Å high.", "dft": "Plane-wave PAW DFT in our DFT code, with a cutoff of 540 eV (around which the plane waves fade out), a 3×3 mesh of k-points centred on Γ, Gaussian smearing of 0.2 eV and a dipole correction. Each gas is one molecule in a box, at the same cutoff. Structures were converged on r²SCAN+rVV10's own forces, to 0.03 eV/Å unless a doubt says otherwise, by our optimiser, in which a learned potential only chooses the next point. Each energy is then a single point with a search for lower electronic states, magnetic ones included. That search keeps the metal's magnetic order. The values in rev-vdW-DF2 and RPBE are such single points on r²SCAN+rVV10's structures, and not those methods' own minima or saddles. RPBE has no dispersion term, so can put a state that dispersion binds, as it does a large adsorbed molecule, far too high.", "search": "Paths were searched with the potential PET-MAD (PET-MAD-S 1.6, learned from r²SCAN without spin), with D3(BJ) added. From 2 choices of reacting atoms it relaxed 336 poses with the bonds half made, tried to climb from 48 of them to saddles, and drove the bonds from 30 other starts, and found 56 paths, repeats included. The choices were of these sorts: over one Rh atom; with the molecule's Co brought to a Rh atom bonded to nine Rh, and its C to a Rh atom bonded to nine Rh. A second learned potential made 143 further searches for saddles and relaxed 200 poses of the adsorbed gas. One of the lowest paths was then tried in DFT. Each saddle has a negative curvature in DFT, and was followed down on both sides. A lower path, or another reaction altogether, may exist. Any barrier between the gas and the path's start wasn't searched for in DFT.", "zero_point_terms": "They are harmonic, from the vibrations of 9 atoms at and around the reacting bonds, with all the others held. Each is for r²SCAN+rVV10's own states, and needn't suit a method whose value is between others. None is given for a value whose free molecule isn't wholly among those atoms.", "warnings": "The optimiser's points go through the program's interface for dynamics, which can warn of a trajectory's energy whenever the search jumps to an unrelated structure. A real change of electronic state at a given structure shows against its single point, and is then listed as a doubt."}, "known_errors": ["This sort of step missed our check against measurements. Against 10 barriers from the gas to the dissociation of H₂, CH₄ and NH₃ on elemental metals, derived from experiments, r²SCAN+rVV10 was off by 0.34 eV on average (55% of their mean size), and too low in 9. Of 24 differences over 0.3 eV between those cases, r²SCAN+rVV10 had the right sign in 24, and was off by 0.26 eV (35%) on average. Most of the references are for a rigid face, where ours relaxes. That of H₂ on Ru is on the way in from the gas, where ours is a later saddle. No precursor was checked.", "In 97 random steps of this kind, searched with one potential, a second search with twice the tries found a path more than 0.1 eV lower, or one with no barrier, in 16, where barriers averaged 0.9 eV. Three slower ones hadn't ended, and neither search can find a mechanism that wasn't among its routes.", "On our structures, mostly of non-metals, VASP's single points repeated 133 of r²SCAN+rVV10's barriers to 0.008 eV on average (1% of their mean size), and 159 reaction energies to 0.012 eV (1%). A finer k-mesh moved such values by under 0.01 eV on average (under 1%), and by 0.17 eV at most.", "Energies are electronic ones, extrapolated to no smearing, with no zero-point, thermal or entropy terms and no spin–orbit coupling. They hold for this slab and coverage, and the slab's size wasn't varied for this case."], "doubts": ["Some of these results are doubtful; see the notes after them."], "reacting_bonds": {"site_and_mechanism": "over one Rh atom", "bonds_to_break": ["Co71–C72"], "pairs_that_the_search_drew_together": ["Co71–Rh55", "C72–Rh55"]}, "outcome": "One saddle was found on the path.", "values": [{"quantity": "barrier", "definition": "The energy of the saddle less that of the path's start.", "eV": {"r²SCAN+rVV10": 0.09, "rev-vdW-DF2": 0.07, "RPBE": 0.02}, "agreement": "The slab's 2 methods with dispersion span 0.02 eV.", "zero_point_term_to_add_eV": {"r²SCAN+rVV10": -0.02}}, {"quantity": "saddle's energy from the gas", "definition": "The energy of the saddle less that of the reactants apart. It's negative where the saddle lies below the gas's level.", "eV": {"r²SCAN+rVV10": -4.87, "rev-vdW-DF2": -4.06, "RPBE": -0.75}, "agreement": "The slab's 2 methods with dispersion agree on the sign, and span 0.81 eV, or 17% of r²SCAN+rVV10's value. RPBE, without dispersion, has the same sign as r²SCAN+rVV10."}, {"quantity": "reverse barrier, with further reactions", "definition": "The energy of the saddle less that of the path's end. It isn't that of the equation as written, since other bonds have changed too (in the path's end, Rh54–Co78, Rh55–Co78, Rh59–Co78, Rh59–C83, Rh63–C83 and Rh64–C83 formed, and Co78–C83 parted).", "eV": {"r²SCAN+rVV10": 1.86, "rev-vdW-DF2": 1.88, "RPBE": 1.74}, "agreement": "The slab's 2 methods with dispersion span 0.02 eV, or 1% of r²SCAN+rVV10's value.", "zero_point_term_to_add_eV": {"r²SCAN+rVV10": 0.0}}, {"quantity": "adsorption energy", "definition": "The energy of the path's start less that of the reactants apart. It's negative where the gas binds, before it reacts. Only places near the reacting sites were searched.", "eV": {"r²SCAN+rVV10": -4.96, "rev-vdW-DF2": -4.13, "RPBE": -0.77}, "agreement": "The slab's 2 methods with dispersion agree on the sign, and span 0.83 eV, or 17% of r²SCAN+rVV10's value. RPBE, without dispersion, has the same sign as r²SCAN+rVV10."}, {"quantity": "reaction energy, with further reactions", "definition": "The energy of the path's end less that of the reactants apart. It's negative where the step releases energy. The product is the minimum in which this path ends, and may not be the lowest. It isn't that of the equation as written, since other bonds have changed too (in the path's end, Rh54–Co78, Rh55–Co78, Rh59–Co78, Rh59–C83, Rh63–C83 and Rh64–C83 formed, and Co78–C83 parted).", "eV": {"r²SCAN+rVV10": -6.73, "rev-vdW-DF2": -5.94, "RPBE": -2.49}, "agreement": "The slab's 2 methods with dispersion agree on the sign, and span 0.79 eV, or 12% of r²SCAN+rVV10's value. RPBE, without dispersion, has the same sign as r²SCAN+rVV10."}, {"quantity": "reaction energy to the lowest product found", "definition": "The same equation's energy, to the lowest product of a separate search over sites and conformers, which a learned potential proposed and DFT relaxed. No path to that product was calculated. This case's series take this value. Its route or site, before it relaxed: with the molecule's Co brought to a Rh atom bonded to nine Rh, and its C to a Rh atom bonded to nine Rh. In it Co71 is bonded to C76, C74, C70, C69, Co78, Rh55, Rh50 and Rh51; C72 is bonded to O73, Rh53, Rh52 and Rh56.", "eV": {"r²SCAN+rVV10": -4.11, "rev-vdW-DF2": -3.46, "RPBE": -0.77}, "agreement": "The slab's 2 methods with dispersion agree on the sign, and span 0.65 eV, or 16% of r²SCAN+rVV10's value. RPBE, without dispersion, has the same sign as r²SCAN+rVV10."}], "rate_constants": {"about": "log₁₀ of rates in s⁻¹ over one saddle at one site, by harmonic transition-state theory. Each takes its method's energies, and r²SCAN+rVV10's quantum vibrations of the atoms that the zero-point terms cover, with those under 50 cm⁻¹ raised to that. The spread is that of the methods with dispersion. It isn't the whole error, since tunnelling, other paths, anharmonic motion and the other atoms' entropy are left out. None is given where a barrier is too low for the theory, or from a molecule that the method binds by under 3kT. They haven't been checked against measurements, and aren't rates of growth or etching.", "tables": [{"of": "From the path's start over the saddle. The molecule can desorb instead, so this doesn't rank gases by how readily they react.", "rates": [{"celsius": 100, "log10_per_second": {"r²SCAN+rVV10": 11.8, "rev-vdW-DF2": null, "RPBE": null}}, {"celsius": 200, "log10_per_second": {"r²SCAN+rVV10": 12.1, "rev-vdW-DF2": null, "RPBE": null}}]}]}, "notes": ["In rev-vdW-DF2 the atoms' moments differ much from r²SCAN+rVV10's in the surface before the step, the path's start, the saddle and the path's end.", "In RPBE the atoms' moments differ much from r²SCAN+rVV10's in the surface before the step, the path's start, the saddle and the path's end."], "states": {"about": "All of these are r²SCAN+rVV10's, unless a key names another method. An atom's number is its place in the cell, and a bonded neighbour is any atom within about 1.3 times the sum of the covalent radii, which at a saddle can be a mere contact. Energies count from the surface before the step, with any arriving gas far away. An imaginary wavenumber is from DFT's curvature along a direction that the optimiser's model gave, so its size is a lower limit. Stiff vibrations are the harmonic ones above 1300 cm⁻¹, of the atoms around the reacting bonds alone. Atoms' moments are Hirshfeld's. Where a molecule has no bound empty level, its LUMO is a state of its box. A d band's centre is taken from 10 eV below the Fermi level to 5 eV above. The dipole is the whole cell's, and is positive where its positive end is on top.", "in_order": [{"state": "the surface before the step", "is": "a minimum", "bonded_neighbours_Å": {"Rh55": "9 Rh at 2.66 to 2.68"}, "bader_charges_e": {"Rh55": -0.05}, "moments_muB": {"cell": 0.5, "Rh55": -0.46}, "work_function_eV": 5.22, "d_band_centres_from_the_fermi_level_eV": {"Rh55": -1.95}, "cell's_moment_by_method_muB": {"r²SCAN+rVV10": 0.5, "rev-vdW-DF2": 0.0, "RPBE": 0.0}, "dipole_e_Å": 0.01}, {"state": "the arriving gas", "is": "a molecule of Co₂C₁₂H₁₀O₆", "lengths_Å": {"Co71–C72": 1.78}, "stiff_vibrations_per_cm": [1537, 1620, 1656, 2080, 3228], "bonded_neighbours_Å": {"Co71": "C76 1.75, C72 1.78, C74 1.78, C70 1.94, C69 1.97, Co78 2.45", "C72": "O73 1.14, Co71 1.78"}, "bader_charges_e": {"Co71": 0.66, "C72": 1.01}, "homo_lumo_gap_eV": {"r²SCAN+rVV10": 2.75}}, {"state": "the path's start", "is": "a minimum", "energy_eV": -4.96, "lengths_Å": {"Co71–C72": 1.92, "Co71–Rh55": 2.69, "C72–Rh55": 2.15}, "stiff_vibrations_per_cm": [1375, 1503, 1553, 1625, 3204], "bonded_neighbours_Å": {"Rh55": "C81 2.13, C72 2.15, Co71 2.69, Co78 2.70, 9 Rh at 2.72 to 2.85", "Co71": "C76 1.74, C72 1.92, C70 1.95, C74 1.98, C69 2.02, Rh60 2.58, Rh55 2.69, Rh56 2.75, Co78 2.63", "C72": "O73 1.23, Co71 1.92, Rh56 2.05, Rh55 2.15, Rh51 2.30"}, "bader_charges_e": {"Rh55": 0.05, "Co71": 0.64, "C72": 0.58, "sum over the atoms from the gas": -0.94}, "moments_muB": {"cell": 2.46, "Rh55": -0.09, "Co71": -0.01, "C72": 0.0}, "work_function_eV": 4.63, "dipole_e_Å": 0.32, "other_bonds_since_the_reactants": "Rh50–C81, Rh50–O82, Rh51–C72, Rh51–O73, Rh54–Co78, Rh54–C81, Rh55–Co78, Rh55–C81 and 6 more formed"}, {"state": "the saddle", "is": "a saddle", "energy_eV": -4.87, "lengths_Å": {"Co71–C72": 2.24, "Co71–Rh55": 2.67, "C72–Rh55": 2.12}, "imaginary_wavenumber_per_cm": 134, "stiff_vibrations_per_cm": [1384, 1559, 1610, 1622, 3202], "bonded_neighbours_Å": {"Rh55": "C81 2.12, C72 2.12, Co71 2.67, Co78 2.71, 9 Rh at 2.71 to 2.87", "Co71": "C76 1.74, C74 1.92, C70 1.93, C69 2.02, C72 2.24, Rh60 2.54, Rh55 2.67, Rh56 2.81, Co78 2.57", "C72": "O73 1.21, Rh56 2.01, Rh51 2.10, Rh55 2.12, Co71 2.24"}, "bader_charges_e": {"Rh55": 0.07, "Co71": 0.63, "C72": 0.63, "sum over the atoms from the gas": -0.91}, "moments_muB": {"cell": 2.26, "Rh55": -0.08, "Co71": 0.0, "C72": 0.0}, "work_function_eV": 4.69, "dipole_e_Å": 0.29, "other_bonds_since_the_reactants": "Rh50–C81, Rh50–O82, Rh51–C72, Rh54–Co78, Rh54–C81, Rh55–Co78, Rh55–C81, Rh56–Co71 and 5 more formed"}, {"state": "the path's end", "is": "a minimum", "energy_eV": -6.73, "lengths_Å": {"Co71–C72": 4.15, "Co71–Rh55": 2.45, "C72–Rh55": 4.29}, "stiff_vibrations_per_cm": [1436, 1457, 1559, 1777, 3208], "bonded_neighbours_Å": {"Rh55": "Co71 2.45, Co78 2.68, 9 Rh at 2.64 to 2.77", "Co71": "C76 1.87, C74 1.88, C70 1.92, C69 1.93, Rh55 2.45, Rh60 2.55, Rh56 2.60, Co78 2.51", "C72": "O73 1.18, Rh51 2.03, Rh63 2.06, Rh52 2.09"}, "bader_charges_e": {"Rh55": -0.14, "Co71": 0.57, "C72": 0.78, "sum over the atoms from the gas": -0.72}, "moments_muB": {"cell": 2.14, "Rh55": -0.15, "Co71": -0.13, "C72": 0.0}, "work_function_eV": 5.17, "dipole_e_Å": 0.03, "other_bonds_since_the_reactants": "Rh51–C72, Rh52–C72, Rh54–Co78, Rh54–C81, Rh55–Co78, Rh56–Co71, Rh56–C76, Rh59–Co78 and 6 more formed, and Co78–C83 parted"}]}, "structures": {"about": "Positions in Å of the reacting groups and the atoms that hold them, with the vacuum along +z. The slab is periodic in its plane, so two bonded atoms may be printed a cell apart. The minima and saddles are r²SCAN+rVV10's.", "the path's start": "Rh50 3.95 -0.83 12.48; Rh51 2.60 1.52 12.50; Rh52 1.32 3.88 12.47; Rh54 6.71 -0.81 12.64; Rh55 5.34 1.54 12.72; Rh56 3.98 3.89 12.65; Rh59 8.09 1.55 12.63; Rh60 6.73 3.91 12.60; Rh63 10.72 1.55 12.48; Rh64 9.41 3.88 12.46; C65 4.11 2.58 17.95; C66 5.02 1.43 17.50; C67 6.05 1.16 18.61; C68 4.16 0.18 17.30; C69 5.78 1.87 16.27; C70 6.91 2.52 16.02; Co71 5.57 3.23 14.80; C72 3.96 2.44 14.10; O73 2.99 1.90 14.62; C74 7.03 4.50 14.41; O75 7.69 5.26 15.03; C76 4.75 4.51 15.64; O77 4.24 5.39 16.18; Co78 6.87 0.95 14.85; C79 7.43 -0.38 15.82; O80 7.79 -1.26 16.46; C81 5.45 -0.09 14.09; O82 4.49 -0.71 14.55; C83 8.71 1.51 14.46; O84 9.70 1.69 15.08; H85 3.60 2.29 18.87; H86 3.34 2.79 17.20; H87 4.68 3.49 18.14; H88 6.64 2.06 18.82; H89 5.54 0.86 19.52; H90 6.74 0.36 18.33; H91 4.77 -0.68 17.02; H92 3.65 -0.05 18.24; H93 3.41 0.33 16.53; H94 7.74 3.01 16.52", "the saddle": "Rh50 3.96 -0.84 12.49; Rh51 2.59 1.51 12.49; Rh52 1.32 3.89 12.47; Rh54 6.71 -0.81 12.64; Rh55 5.32 1.53 12.75; Rh56 3.99 3.90 12.68; Rh59 8.09 1.55 12.62; Rh60 6.73 3.90 12.58; Rh63 10.73 1.55 12.49; Rh64 9.41 3.88 12.46; C65 4.25 2.59 18.02; C66 5.14 1.43 17.55; C67 6.20 1.15 18.63; C68 4.27 0.19 17.37; C69 5.88 1.86 16.30; C70 7.01 2.50 16.03; Co71 5.70 3.20 14.80; C72 3.80 2.36 13.97; O73 3.10 2.00 14.89; C74 7.07 4.48 14.40; O75 7.74 5.23 15.03; C76 4.81 4.46 15.61; O77 4.28 5.33 16.14; Co78 6.92 0.93 14.85; C79 7.46 -0.43 15.80; O80 7.81 -1.32 16.42; C81 5.46 -0.09 14.10; O82 4.50 -0.71 14.57; C83 8.75 1.44 14.43; O84 9.77 1.59 15.01; H85 3.79 2.31 18.97; H86 3.47 2.80 17.30; H87 4.84 3.50 18.19; H88 6.79 2.05 18.84; H89 5.71 0.85 19.55; H90 6.88 0.35 18.33; H91 4.87 -0.68 17.08; H92 3.79 -0.05 18.32; H93 3.50 0.34 16.62; H94 7.86 2.97 16.51", "the path's end": "Rh50 3.98 -0.76 12.49; Rh51 2.68 1.53 12.56; Rh52 1.35 3.92 12.54; Rh54 6.66 -0.80 12.60; Rh55 5.36 1.52 12.51; Rh56 4.03 3.88 12.67; Rh59 8.03 1.54 12.63; Rh60 6.70 3.94 12.62; Rh63 10.70 1.55 12.64; Rh64 9.36 3.93 12.52; C65 3.47 1.93 17.56; C66 4.22 0.81 16.80; C67 4.98 -0.05 17.81; C68 3.23 -0.06 16.02; C69 5.23 1.49 15.92; C70 6.44 2.03 16.02; Co71 5.47 2.84 14.57; C72 1.40 2.35 13.92; O73 1.43 2.48 15.09; C74 6.69 4.27 14.58; O75 7.18 5.00 15.36; C76 4.03 4.02 14.68; O77 3.47 4.67 15.48; Co78 6.72 0.67 14.66; C79 8.14 0.15 15.52; O80 9.03 -0.24 16.12; C81 6.21 -1.13 14.49; O82 5.89 -2.03 15.18; C83 9.31 2.43 13.94; O84 9.32 2.64 15.10; H85 2.79 1.47 18.28; H86 2.89 2.55 16.89; H87 4.18 2.56 18.10; H88 5.65 0.56 18.43; H89 4.26 -0.54 18.47; H90 5.57 -0.83 17.32; H91 3.72 -0.95 15.62; H92 2.42 -0.38 16.67; H93 2.79 0.50 15.19; H94 7.16 2.41 16.72"}, "notes_on_the_results": {"doubts": ["In r²SCAN+rVV10 this slab is slightly lower with weak magnetic moments, which are probably an artefact of the functional.", "By the path's end, Rh54–Co78, Rh55–Co78, Rh59–Co78, Rh59–C83, Rh63–C83 and Rh64–C83 formed, and Co78–C83 parted too. The equation doesn't show that, and the energies include it."]}, "run_times": ["search for the step's paths with the learned potential PET-MAD and D3(BJ), 2 runs (94 atoms): 3,755 to 4,346 s each on 16 vCPUs (AMD EPYC).", "first guesses at the step's saddles with the learned potential PET-MAD and D3(BJ), 2 runs (94 atoms): 533 to 547 s each on 16 vCPUs (AMD EPYC).", "searches for saddles and their ends with a learned potential, and not DFT, 5 runs (94 atoms): 7 to 690 s each on one shared H100.", "relaxations with a learned potential, and not DFT, 3 runs (94 atoms): 34 to 58 s each on one shared H100.", "checks of the proposed structures with the learned potential PET-MAD and D3(BJ), 3 runs (94 atoms): 25 to 158 s each on 8 vCPUs (AMD EPYC).", "r²SCAN+rVV10 relaxation in our DFT code, with the learned potential PET-MAD choosing the steps, 2 runs (64 atoms): 96 to 126 s each on 16 vCPUs (AMD EPYC).", "r²SCAN+rVV10 single point in our DFT code, with a search for lower electronic states, 2 runs (64 atoms): 2,441 to 7,381 s each on 16 vCPUs (AMD EPYC, Intel Xeon).", "r²SCAN+rVV10 relaxation in our DFT code, with the learned potential PET-MAD choosing the steps, 13 runs (64 to 94 atoms): 311 to 2,297 s each on 32 vCPUs (AMD EPYC, Intel Xeon).", "r²SCAN+rVV10 single point in our DFT code, with a search for lower electronic states, 16 runs (64 to 94 atoms): 287 to 1,212 s each on 32 vCPUs (AMD EPYC, AMD EPYC 9755, Intel Xeon).", "r²SCAN+rVV10 relaxation of a molecule in our DFT code, with the learned potential PET-MAD choosing the steps (30 atoms): 80 s on 16 vCPUs (AMD EPYC).", "r²SCAN+rVV10 single point of a molecule in our DFT code, with a search for lower electronic states (30 atoms): 122 s on 16 vCPUs (AMD EPYC).", "r²SCAN+rVV10 search for saddles and their ends in our DFT code, with the learned potential PET-MAD choosing the steps, 2 runs (94 atoms): 4,417 to 54,154 s each on 32 vCPUs (AMD EPYC).", "search for the lowest product with the learned potential PET-MAD and D3(BJ) (94 atoms): 548 s on 16 vCPUs (AMD EPYC).", "rev-vdW-DF2 single point of a molecule in our DFT code, with a search for lower electronic states (30 atoms): 30 s on 16 vCPUs (AMD EPYC).", "RPBE single point of a molecule in our DFT code, with a search for lower electronic states (30 atoms): 107 s on 16 vCPUs (Intel Xeon).", "rev-vdW-DF2 single point in our DFT code, with a search for lower electronic states, 5 runs (64 to 94 atoms): 107 to 401 s each on 32 vCPUs (AMD EPYC, Intel Xeon).", "RPBE single point in our DFT code, with a search for lower electronic states, 5 runs (64 to 94 atoms): 135 to 520 s each on 32 vCPUs (AMD EPYC, Intel Xeon 6975P-C, Intel Xeon Platinum 8259CL).", "r²SCAN+rVV10 force constants by finite differences in our DFT code, 7 runs (64 to 94 atoms): 475 to 3,996 s each on 32 vCPUs (AMD EPYC, AMD EPYC 9755, Intel Xeon).", "r²SCAN+rVV10 force constants by finite differences in our DFT code (30 atoms): 670 s on 16 vCPUs (Intel Xeon).", "turning groups about their bonds, with no energies: 2 s on 4 vCPUs (AMD EPYC).", "rev-vdW-DF2 single points on 3 structures in our DFT code, with a search for lower electronic states (94 atoms): 487 s on 32 vCPUs (AMD EPYC).", "RPBE single points on 3 structures in our DFT code, with a search for lower electronic states (94 atoms): 823 s on 32 vCPUs (Intel Xeon)."]}